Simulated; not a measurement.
{"title": "Al (second layer) + Si (top layer) → Al (top layer) + Si (second layer), on Si(001)-2×1, strained by −1.5% in its plane", "sort": "direct exchange between the top two layers", "process": "epitaxy on Si from the vapour, or its doping, pretreatment or contamination", "equation": "Al (second layer) + Si (top layer) → Al (top layer) + Si (second layer)", "surface": "Si(001)-2×1, strained by −1.5% in its plane: rows of dimers, eight to a cell. It is clean.", "series": [{"series": "direct exchange between the top two layers, as the dopant changes (crystal: Si; face: (001)-2×1; cover: none; strain: strained by −1.5% in its plane)", "what_changes": "the dopant", "here": "Al"}, {"series": "direct exchange between the top two layers, as the strain changes (dopant: Al; crystal: Si; face: (001)-2×1; cover: none)", "what_changes": "the strain", "here": "strained by −1.5% in its plane"}], "method": {"slab": "The slab has 7 atomic layers, and was built, before its strain, at the bulk's r²SCAN+rVV10 lattice constants. Its lowest two layers are held, as is the underside's ending of H. The top's reconstruction and cover were chosen, and weren't tested against others. For this record DFT relaxed all but the 64 held atoms of the slab's 144 (AlSi₁₁₁H₃₂), in a periodic cell of 15.14 by 15.14 Å at 90° (2.29 nm²) that is 22.5 Å high.", "dft": "Plane-wave PAW DFT in our DFT code, with a cutoff of 510 eV (around which the plane waves fade out), the single k-point (0.25, 0.25), Gaussian smearing of 0.02 eV and a dipole correction. Structures were converged on r²SCAN+rVV10's own forces, to 0.03 eV/Å unless a doubt says otherwise, by our optimiser, in which a learned potential only chooses the next point. Each energy is then a single point with a search for lower electronic states, magnetic ones included. The values in HSE06-D3(BJ), rev-vdW-DF2 and RPBE are such single points on r²SCAN+rVV10's structures, and not those methods' own minima or saddles. RPBE has no dispersion term, so can put a state that dispersion binds, as it does a large adsorbed molecule, far too high.", "search": "Paths were searched with the potential PET-MAD (PET-MAD-S 1.6, learned from r²SCAN without spin), with D3(BJ) added. It relaxed 32 chains of images to 2 given ends, and found 32 paths, repeats included. 7 of the lowest paths were then tried in DFT. The record gives one that runs downhill from the gas if there is one, and otherwise the lowest, preferring those without side reactions. Each saddle has a negative curvature in DFT, and was followed down on both sides. A lower path, or another reaction altogether, may exist.", "zero_point_terms": "They are harmonic, from the vibrations of 7 atoms at and around the reacting bonds, with all the others held. Each is for r²SCAN+rVV10's own states, and needn't suit a method whose value is between others.", "warnings": "The optimiser's points go through the program's interface for dynamics, which can warn of a trajectory's energy whenever the search jumps to an unrelated structure. A real change of electronic state at a given structure shows against its single point, and is then listed as a doubt."}, "known_errors": ["This sort of step hasn't been checked against measurements. Where 17 of our saddles' energies from the gas were set against experiments, mostly for small molecules on silicon and metals, r²SCAN+rVV10 was off by 0.38 eV on average (70% of their mean size), and too low in 16. On the same structures the error was 0.30 eV (55%) in rev-vdW-DF2, 0.28 eV (51%) in RPBE.", "In 94 random steps of this kind, a second search with two to four times the tries found a path more than 0.1 eV lower, or one with no barrier, in 6, where barriers averaged 1.0 eV. Six slower ones hadn't ended, and neither search can find a mechanism that wasn't among its routes.", "On our structures, mostly of non-metals, VASP's single points repeated 133 of r²SCAN+rVV10's barriers to 0.008 eV on average (1% of their mean size), and 159 reaction energies to 0.012 eV (1%). A finer k-mesh moved such values by under 0.01 eV on average (under 1%), and by 0.17 eV at most.", "Energies are electronic ones, extrapolated to no smearing, with no zero-point, thermal or entropy terms and no spin–orbit coupling. They hold for this slab and coverage, and the slab's size wasn't varied for this case."], "doubts": ["Some of these results are doubtful; see the notes after them."], "reacting_bonds": {"site_and_mechanism": "the two bonded atoms swap places directly, with no adatom or vacancy to help"}, "outcome": "Two saddles were found on the path.", "values": [{"quantity": "barrier", "definition": "The energy of saddle 1 less that of the surface before the step. It's the path's largest rise from a minimum to a later saddle.", "eV": {"r²SCAN+rVV10": 1.34, "HSE06-D3(BJ)": 1.44, "rev-vdW-DF2": 1.09, "RPBE": 1.07}, "agreement": "The slab's 3 methods with dispersion span 0.35 eV, or 26% of r²SCAN+rVV10's value.", "zero_point_term_to_add_eV": {"r²SCAN+rVV10": -0.05}}, {"quantity": "reverse barrier", "definition": "The energy of saddle 1 less that of the path's end. It's the largest such rise on the way back from the path's end.", "eV": {"r²SCAN+rVV10": 1.75, "HSE06-D3(BJ)": 1.89, "rev-vdW-DF2": 1.48, "RPBE": 1.45}, "agreement": "The slab's 3 methods with dispersion span 0.41 eV, or 23% of r²SCAN+rVV10's value.", "zero_point_term_to_add_eV": {"r²SCAN+rVV10": -0.05}}, {"quantity": "reaction energy", "definition": "The energy of the path's end less that of the surface before the step. It's negative where the step releases energy. The product is the minimum in which this path ends, and may not be the lowest.", "eV": {"r²SCAN+rVV10": -0.41, "HSE06-D3(BJ)": -0.44, "rev-vdW-DF2": -0.39, "RPBE": -0.38}, "agreement": "The slab's 3 methods with dispersion agree on the sign, and span 0.05 eV, or 12% of r²SCAN+rVV10's value. RPBE, without dispersion, has the same sign as r²SCAN+rVV10.", "zero_point_term_to_add_eV": {"r²SCAN+rVV10": 0.01}}, {"quantity": "reaction energy to the lowest product found", "definition": "The same equation's energy, to the lowest product of a separate search over sites and conformers, which was built by rule and relaxed by DFT. No path to that product was calculated. This case's series take this value. In it Al23 is bonded to Si19, Si7 and Si8; Si7 is bonded to Si11, Si38, Al23 and Si39.", "eV": {"r²SCAN+rVV10": -0.57, "HSE06-D3(BJ)": -0.6, "rev-vdW-DF2": -0.5, "RPBE": -0.48}, "agreement": "The slab's 3 methods with dispersion agree on the sign, and span 0.10 eV, or 18% of r²SCAN+rVV10's value. RPBE, without dispersion, has the same sign as r²SCAN+rVV10."}], "rate_constants": {"about": "log₁₀ of rates in s⁻¹ over one saddle at one site, by harmonic transition-state theory. Each takes its method's energies, and r²SCAN+rVV10's quantum vibrations of the atoms that the zero-point terms cover, with those under 50 cm⁻¹ raised to that. The spread is that of the methods with dispersion. It isn't the whole error, since tunnelling, other paths, anharmonic motion and the other atoms' entropy are left out. None is given where a barrier is too low for the theory, or from a molecule that the method binds by under 3kT. They haven't been checked against measurements, and aren't rates of growth or etching.", "tables": [{"of": "From the surface before the step over saddle 1.", "rates": [{"celsius": 400, "log10_per_second": {"r²SCAN+rVV10": 3.7, "HSE06-D3(BJ)": 2.9, "rev-vdW-DF2": 5.6, "RPBE": 5.8}, "spread_in_decades": 2.7}, {"celsius": 600, "log10_per_second": {"r²SCAN+rVV10": 6.0, "HSE06-D3(BJ)": 5.4, "rev-vdW-DF2": 7.4, "RPBE": 7.6}, "spread_in_decades": 2.0}, {"celsius": 800, "log10_per_second": {"r²SCAN+rVV10": 7.5, "HSE06-D3(BJ)": 7.0, "rev-vdW-DF2": 8.6, "RPBE": 8.7}, "spread_in_decades": 1.6}, {"celsius": 1000, "log10_per_second": {"r²SCAN+rVV10": 8.4, "HSE06-D3(BJ)": 8.0, "rev-vdW-DF2": 9.4, "RPBE": 9.5}, "spread_in_decades": 1.4}]}, {"of": "Backwards from the path's end over saddle 1.", "rates": [{"celsius": 400, "log10_per_second": {"r²SCAN+rVV10": 0.8, "HSE06-D3(BJ)": -0.2, "rev-vdW-DF2": 2.8, "RPBE": 3.1}, "spread_in_decades": 3.0}, {"celsius": 600, "log10_per_second": {"r²SCAN+rVV10": 3.8, "HSE06-D3(BJ)": 3.0, "rev-vdW-DF2": 5.4, "RPBE": 5.5}, "spread_in_decades": 2.4}, {"celsius": 800, "log10_per_second": {"r²SCAN+rVV10": 5.7, "HSE06-D3(BJ)": 5.0, "rev-vdW-DF2": 6.9, "RPBE": 7.1}, "spread_in_decades": 1.9}, {"celsius": 1000, "log10_per_second": {"r²SCAN+rVV10": 7.0, "HSE06-D3(BJ)": 6.4, "rev-vdW-DF2": 8.0, "RPBE": 8.2}, "spread_in_decades": 1.6}]}]}, "notes": ["The search met a form of the surface 0.12 eV below the one that it began from, and energies count from the lower. A state that doesn't share that form may be too high by about as much.", "HSE06-D3(BJ)'s values are less sure, since the program warned of the surface before the step, the path's start, saddle 1, saddle 2 and the path's end (dispersion reference change, gap may close)."], "states": {"about": "All of these are r²SCAN+rVV10's, unless a key names another method. An atom's number is its place in the cell, and a bonded neighbour is any atom within about 1.3 times the sum of the covalent radii, which at a saddle can be a mere contact. Energies count from the surface before the step, with any arriving gas far away. An imaginary wavenumber is from DFT's curvature along a direction that the optimiser's model gave, so its size is a lower limit. Bader's charges are left out where their basins were doubtful, and on a slab with covalent bonds between like atoms, where their signs can mislead. Löwdin's are on another scale, and are too positive by the electrons that their orbitals miss, as their mean shows. Atoms' moments are Hirshfeld's. A slab's gap and edges are those of the whole thin slab at its k-points, surface states and underside included, so they aren't the material's own. Those points omit Γ, so they can overstate even the slab's gap, and serve only to compare states. The dipole is the whole cell's, and is positive where its positive end is on top.", "in_order": [{"state": "the surface before the step", "is": "a minimum", "energy_eV": 0.0, "bonded_neighbours_Å": {"Al23": "Si11 2.36, Si7 2.41, Si38 2.44, Si39 2.64", "Si11": "Si12 2.33, Si27 2.33, Si39 2.76, Al23 2.36"}, "loewdin_charges_e": {"Al23": 0.13, "Si11": 0.08, "mean of all atoms": 0.04}, "moments_muB": {"cell": 1.0, "Si12": 0.51}, "gap_eV": {"r²SCAN+rVV10": 0.7, "HSE06-D3(BJ)": 1.0}, "band_edges_from_the_vacuum_eV": {"r²SCAN+rVV10": {"highest_filled": -5.35, "lowest_empty": -4.65}, "HSE06-D3(BJ)": {"highest_filled": -5.5, "lowest_empty": -4.5}}, "dipole_e_Å": -0.23}, {"state": "the path's start", "is": "a minimum", "energy_eV": 0.0, "bonded_neighbours_Å": {"Al23": "Si11 2.36, Si7 2.41, Si38 2.44, Si39 2.64", "Si11": "Si12 2.33, Si27 2.33, Si39 2.76, Al23 2.36"}, "loewdin_charges_e": {"Al23": 0.13, "Si11": 0.08, "mean of all atoms": 0.04}, "moments_muB": {"cell": 1.0, "Si12": 0.51}, "gap_eV": {"r²SCAN+rVV10": 0.7, "HSE06-D3(BJ)": 1.0}, "dipole_e_Å": -0.23}, {"state": "saddle 1", "is": "a saddle", "energy_eV": 1.34, "imaginary_wavenumber_per_cm": 133, "bonded_neighbours_Å": {"Al23": "Si11 2.30, Si7 2.33, Si8 3.03", "Si11": "Al23 2.30, Si27 2.40, Si39 2.42, Si38 2.57, Si12 2.86"}, "loewdin_charges_e": {"Al23": 0.36, "Si11": -0.04, "mean of all atoms": 0.04}, "moments_muB": {"cell": 1.0, "Si12": 0.29, "Si8": 0.16}, "gap_eV": {"r²SCAN+rVV10": 0.38, "HSE06-D3(BJ)": 0.58}, "dipole_e_Å": -0.21, "other_bonds_since_the_reactants": "Si11–Si38 formed, and Al23–Si38 parted"}, {"state": "intermediate 1", "is": "a minimum", "energy_eV": 0.73, "other_bonds_since_the_reactants": "Si11–Si38, Si12–Al23 and Al23–Si24 formed, and Si11–Si12 and Al23–Si38 parted"}, {"state": "saddle 2", "is": "a saddle", "energy_eV": 1.05, "imaginary_wavenumber_per_cm": 96, "bonded_neighbours_Å": {"Al23": "Si12 2.44, Si11 2.46, Si7 2.63, Si24 2.75, Si8 2.94", "Si11": "Si39 2.34, Si38 2.35, Si7 2.57, Al23 2.46"}, "loewdin_charges_e": {"Al23": 0.38, "Si11": -0.04, "mean of all atoms": 0.04}, "moments_muB": {"cell": 1.0, "Si3": 0.16, "Si8": 0.12}, "gap_eV": {"r²SCAN+rVV10": 0.29, "HSE06-D3(BJ)": 0.47}, "dipole_e_Å": -0.22, "other_bonds_since_the_reactants": "Si7–Si11, Si11–Si38, Si12–Al23 and Al23–Si24 formed, and Si11–Si12, Si11–Si27, Al23–Si38 and Al23–Si39 parted"}, {"state": "the path's end", "is": "a minimum", "energy_eV": -0.41, "bonded_neighbours_Å": {"Al23": "Si27 2.41, Si11 2.42, Si12 2.46", "Si11": "Si7 2.30, Si38 2.34, Si39 2.37, Al23 2.42"}, "loewdin_charges_e": {"Al23": 0.31, "Si11": -0.07, "mean of all atoms": 0.04}, "moments_muB": {"cell": 1.0, "Si7": 0.48}, "gap_eV": {"r²SCAN+rVV10": 0.52, "HSE06-D3(BJ)": 0.82}, "dipole_e_Å": -0.19, "other_bonds_since_the_reactants": "Si7–Si11, Si11–Si38, Si12–Al23 and Al23–Si27 formed, and Si7–Al23, Si11–Si12, Si11–Si27, Al23–Si38 and Al23–Si39 parted"}]}, "structures": {"about": "Positions in Å of the reacting groups and the atoms that hold them, with the vacuum along +z. The slab is periodic in its plane, so two bonded atoms may be printed a cell apart. The minima and saddles are r²SCAN+rVV10's.", "the path's start": "Si7 8.21 3.41 15.57; Si8 10.32 3.76 14.67; Si11 8.39 7.35 14.61; Si12 10.67 7.62 15.02; Al23 7.47 5.23 14.18; Si24 11.37 5.70 13.92; Si27 7.71 9.43 13.78; Si38 5.64 5.61 12.60; Si39 9.45 5.86 12.54", "saddle 1": "Si7 8.50 2.89 15.89; Si8 10.45 3.69 14.73; Si11 7.74 6.89 13.87; Si12 10.29 7.51 15.02; Al23 7.66 4.85 14.95; Si24 11.35 5.70 14.00; Si27 7.61 9.28 13.70; Si38 5.77 5.78 12.65; Si39 9.45 5.82 12.54", "saddle 2": "Si7 8.16 4.07 15.23; Si8 10.39 3.86 14.55; Si11 7.66 6.10 13.73; Si12 11.51 7.49 15.51; Al23 9.32 6.41 15.53; Si24 11.37 5.82 13.80; Si27 7.68 9.23 13.77; Si38 5.65 5.73 12.58; Si39 9.50 5.80 12.31", "the path's end": "Si7 8.29 3.75 14.98; Si8 10.57 3.83 14.59; Si11 7.59 5.67 13.90; Si12 11.06 7.61 15.52; Al23 8.69 7.60 14.86; Si24 11.34 5.89 13.94; Si27 7.65 9.57 13.94; Si38 5.65 5.68 12.59; Si39 9.46 5.66 12.43"}, "notes_on_the_results": {"doubts": ["The program warned of the lowest product in HSE06-D3(BJ) (dispersion reference change)."]}, "run_times": ["r²SCAN+rVV10 relaxation in our DFT code, with the learned potential PET-MAD choosing the steps, 6 runs (144 atoms): 167 to 454 s each on 16 vCPUs (AMD EPYC).", "r²SCAN+rVV10 single point in our DFT code, with a search for lower electronic states, 11 runs (144 atoms): 125 to 636 s each on 16 vCPUs (AMD EPYC, Intel Xeon).", "search for the step's paths with the learned potential PET-MAD and D3(BJ) (144 atoms): 2,372 s on 16 vCPUs (Intel Xeon).", "r²SCAN+rVV10 search for saddles and their ends in our DFT code, with the learned potential PET-MAD choosing the steps (144 atoms): 8,247 s on 16 vCPUs (AMD EPYC).", "rev-vdW-DF2 single point in our DFT code, with a search for lower electronic states, 2 runs (144 atoms): 103 to 141 s each on 16 vCPUs (AMD EPYC).", "RPBE single point in our DFT code, with a search for lower electronic states, 2 runs (144 atoms): 93 to 112 s each on 16 vCPUs (AMD EPYC, Intel Xeon).", "HSE06-D3(BJ) single point in our DFT code, with a search for lower electronic states, 2 runs (144 atoms): 20 to 21 s each on one H200.", "rev-vdW-DF2 single points on 4 structures in our DFT code, with a search for lower electronic states (144 atoms): 1,209 s on 16 vCPUs (Intel Xeon).", "RPBE single points on 4 structures in our DFT code, with a search for lower electronic states (144 atoms): 400 s on 16 vCPUs (AMD EPYC).", "HSE06-D3(BJ) single points on 4 structures in our DFT code, with a search for lower electronic states (144 atoms): 70 s on one H200.", "r²SCAN+rVV10 force constants by finite differences in our DFT code, 5 runs (144 atoms): 711 to 1,314 s each on 16 vCPUs (AMD EPYC)."]}